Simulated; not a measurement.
{"what": "One He atom of 25 eV hits bare W(100), along the normal, as an ion from a plasma would", "aimed_at": "point 5 of an evenly scattered sequence", "series": "Other records change one of the energy, the projectile, the angle, the aim and the surface.", "method": "Born–Oppenheimer dynamics on r²SCAN forces from plane-wave PAW DFT in VASP, at a cutoff of 400 eV, with the PAW files W_sv_GW and He_GW, one k-point off Γ, Gaussian smearing of 0.2 eV and no dipole correction. Our script moved the atoms by velocity Verlet, with a varying time step. The slab was relaxed in r²SCAN, to forces of 0.04 eV/Å, and starts at rest, with no thermal or zero-point motion. The He arrives as a neutral atom with 25 eV far from the surface, and stands for an ion that has been neutralised on its way in. The atoms at the slab's back are on weak springs, with friction and a mass of at least 16 daltons, so that they take up the shock as a deep solid would. Atoms over 3.6 Å to the side of the first contact have a weaker friction, which takes up what would have spread sideways, unless the projectile has touched them or they're off their sites. Spin-polarised states are tried as atoms come loose, but only for H and for those with two or more unpaired electrons when free, and not always for fast ones, which can be taken out from 1 Å beyond a bond's length. If a trial's state is lower, and the atom or group that gains the moment is loose, that gets the difference back as motion, having been pulled back by too high a state. Otherwise the difference is lost. Whatever comes clear of the slab is taken out of the cell, and its energy is corrected for the rest of its way by calculating it and the slab apart. The run ends 60 fs after the last atom had 1 eV or was on its way out, or at a limit of time or steps. It goes on for up to 510 fs after the hardest collision while a halogen, or a projectile heavier than He, is driven in and most of the energy is potential, since it may then rebound. If a bond has changed, an atom other than H is over 2 Å from its place, or the slab has gained or lost an atom, it's then relaxed with its back held, which is a sudden quench.", "surface": "The slab was cut from the bulk crystal, with 7 atomic layers. The lowest 2 are held at the bulk's places. The cell is narrower than the usual one, in which the electrons converged too slowly. That should matter little, since He of this energy hardly moves W. For this impact it was thickened by 1.6 Å of its crystal. The cell is W₆₄, over 80 Å², and 11.1 Å thick. Here only 8 atoms count as its back, and the rest are free. In r²SCAN its top layer relaxed into the c(2×2) zigzag, with its atoms 0.28 Å to either side of their ideal places.", "known_errors": "This is one trajectory, and no yield or mean. The first collision changes smoothly with the aim and the energy, but what leaves and what damage stays can change wholly with a shift of a few tenths of an Å, as a real surface's vibrations would bring. The surface is undamaged, where one under a plasma is soon disordered. The electrons stay in their ground state, so an ion's neutralisation energy and any heating of the electrons are left out. Along the part of its path that lies no more than 1 Å outside the slab, Lindhard and Scharff's formula puts the projectile's loss to them at 7.4 eV (30% of its energy), which is only a rough guide for so slow an atom. The usual cells' sizes and frictions were tested with the learned potential NEP89 and a ZBL repulsion, on 780 impacts of Ar at 25 to 75 eV on 13 surfaces, against cells of about 800 to 1,500 atoms, which for the amorphous ones were wider but no deeper. The projectile's fate was the same in 97%, and the energy that it kept differed by a mean 0.4% of the impact's. Where either cell lost an atom off its top, both lost as many in about 70%. The counts of broken bonds differed by 28% of their mean. In r²SCAN this method passed our check against measured scattering and trapping of noble gases on Pt and W, which doesn't test damage or sputtering. For Xe of 4 to 14 eV on Pt(111), the 89 of 96 trajectories that left at the measured angles lost a mean 47% of their energy, against 53% measured at 800 K (Rettner, Barker and Bethune, Phys. Rev. Lett. 67, 2183 (1991), read off a later replot). Their mean error was 11% of the loss, and 34% of its larger changes, of which 94% had the right sign. That met the mark that we had set beforehand. Of He atoms of 8, 15 and 25 eV on W(100), in a narrower cell of 64 atoms with the c(2×2) reconstruction, 0 of 32, 4 of 32, 9 of 32 weren't reflected, which a thin slab and a short run overstate, against 1%, 6%, 20% measured (van Gorkum and Kornelsen, Radiat. Eff. 52, 25 (1980)). That met the mark that we had set beforehand.", "doubts": ["Some of these results are doubtful; see the notes after them."], "depths": "Depths count down from the host's top, which is the highest atom of its own elements in the slab at rest, outside any loose molecule, and are negative above that. Bonds are judged by distance.", "first_atoms_near_the_line_of_flight_in_r²SCAN": [{"atom": "W", "depth_Å": 0.0, "off_the_line_by_Å": 1.16, "bonded_to": "9 W", "its_shortest_bond_Å": 2.49, "Bader_charge_e": -0.11}, {"atom": "W", "depth_Å": 0.0, "off_the_line_by_Å": 1.63, "bonded_to": "9 W", "its_shortest_bond_Å": 2.49, "Bader_charge_e": -0.11}, {"atom": "W", "depth_Å": 1.5, "off_the_line_by_Å": 1.51, "bonded_to": "13 W", "its_shortest_bond_Å": 2.49, "Bader_charge_e": 0.07}, {"atom": "W", "depth_Å": 1.5, "off_the_line_by_Å": 1.74, "bonded_to": "13 W", "its_shortest_bond_Å": 2.49, "Bader_charge_e": 0.07}], "the_trajectory_in_r²SCAN": {"fs": 400, "steps": 400, "the_projectile's_greatest_depth_Å": 8.5, "its_closest_approaches_Å": {"W": 1.04}, "greatest_kinetic_energy_of_one_of_the_slab's_atoms_eV": {"W": {"in_the_trajectory": 1.71, "from_a_head-on_collision_of_two_free_atoms": 2.09}}, "where_the_energy_is_at_the_end_eV": {"the_motion_of_all_that_left": 0.0, "the_motion_of_all_that_stayed": 7.06, "potential_energy": 13.99, "taken_up_by_friction": 4.08, "lost_by_the_total's_error": -0.14}, "some_steps": {"columns": ["fs", "the projectile's depth, Å", "its kinetic energy, eV", "its nearest atom, Å", "the slab's kinetic energy, eV", "the potential energy, eV"], "rows": [[0.4, -3.32, 24.93, "W 3.52", 0.0, 0.04], [2.3, -2.67, 24.8, "W 2.92", 0.0, 0.17], [4.1, -2.02, 24.47, "W 2.33", 0.0, 0.51], [6.0, -1.37, 23.47, "W 1.80", 0.0, 1.5], [8.0, -0.73, 19.08, "W 1.38", 0.01, 5.89], [10.3, -0.11, 15.09, "W 1.33", 0.14, 9.74], [12.8, 0.48, 14.19, "W 1.33", 0.35, 10.45], [15.3, 1.11, 13.3, "W 1.33", 0.58, 11.12], [36.0, 4.32, 0.74, "W 1.04", 2.17, 22.2], [60.4, 4.23, 9.79, "W 1.54", 3.81, 11.51], [124.9, 4.42, 4.28, "W 1.51", 6.21, 14.49], [247.8, 3.25, 1.95, "W 1.58", 6.13, 15.28], [400.0, 3.47, 0.44, "W 1.61", 6.63, 13.99]]}}, "the_hardest_collision": {"about": "The step with the greatest force on the projectile, before anything had left. Its potential energy counts from the slab at rest and the projectile far away, and is a single point in each method on r²SCAN's structures. ", "fs": 36.0, "depth_Å": 4.32, "nearest_atom": "W", "distance_Å": 1.04, "r²SCAN_force_eV_per_Å": 82.2, "the_projectile's_kinetic_energy_eV": 0.74, "potential_energy_eV": {"r²SCAN": 22.2, "r²SCAN+rVV10": 22.15, "PBEsol": 21.53, "RPBE": 22.56}, "the_methods'_spread": "1.03 eV, which is 4% of the impact's energy"}, "afterwards": {"about": "The slab was relaxed in r²SCAN to forces of 0.06 eV/Å, which can leave a few tenths of an eV of strain. The lasting energy is that of this slab over the untouched slab's and the free projectile's. The other methods' are single points on r²SCAN's structures. One k-point couples the damage to its periodic images, so each method's value includes +0.12 eV, by which a shifted 2×2 mesh changes r²SCAN's on the same structures.", "lasting_energy_eV (negative is downhill)": {"r²SCAN": 5.71, "r²SCAN+rVV10": 5.71, "PBEsol": 5.32, "RPBE": 5.66}, "methods_on_its_sign": "they agree", "the_projectile's_place": "-2.87 -4.03 -2.20"}, "starting_structure": {"about": "36 atoms at and beneath the first contact, relaxed in r²SCAN. All places are in Cartesian Å, with x and y from the aim, and z from the host's top. The line of flight crosses x = y = 0 at z = 2.00.", "cell": [[0.0, 8.942, 0.0], [-8.942, -4.471, 0.0], [0.0, 0.0, 25.1]], "atoms": ["W -1.01 0.58 0.00", "W 1.20 -1.10 0.00", "W -3.27 -1.09 0.00", "W 3.46 0.58 0.00", "W 1.20 3.37 0.00", "W -1.01 -3.89 0.00", "W -3.27 3.38 0.00", "W 3.46 -3.89 0.00", "W 1.21 0.90 -1.50", "W -1.02 -1.41 -1.50", "W -1.02 3.06 -1.50", "W -3.26 0.90 -1.50", "W 3.45 -1.41 -1.50", "W 1.21 -3.57 -1.50", "W 3.45 3.06 -1.50", "W -3.26 -3.57 -1.50", "W -1.01 0.85 -3.10", "W 1.22 -1.36 -3.10", "W 1.22 3.11 -3.10", "W -3.25 -1.36 -3.10", "W 3.46 0.85 -3.10", "W -1.01 -3.63 -3.10", "W -3.25 3.11 -3.10", "W 3.46 -3.62 -3.10", "W 1.22 0.87 -4.66", "W -1.01 -1.37 -4.66", "W -1.01 3.10 -4.66", "W -3.25 0.87 -4.66", "W 3.46 -1.37 -4.66", "W 1.22 -3.61 -4.66", "W 3.46 3.10 -4.66", "W -3.25 -3.60 -4.66", "W -1.01 0.86 -6.27", "W 1.23 -1.37 -6.27", "W 1.23 3.10 -6.27", "W -3.24 -1.37 -6.27"]}, "notes_on_the_results": {"doubts": ["The run reached its limit of steps at 400 fs, so more might yet have happened."]}, "run_times": ["r²SCAN relaxation in VASP, 3 runs (64 atoms): 2,251 to 3,655 s each on 32 vCPUs (AMD EPYC).", "single points of a free atom or molecule in VASP, in several spin states (r²SCAN) (1 atoms): 33 s on 16 vCPUs (AMD EPYC).", "a leg of a r²SCAN trajectory in VASP, 2 runs (65 atoms): 7,199 to 12,038 s each on 32 vCPUs (AMD EPYC, Intel Xeon).", "single points in VASP (r²SCAN, r²SCAN+rVV10, PBEsol, RPBE), 3 runs (64 to 65 atoms): 764 to 1,292 s each on 32 vCPUs (AMD EPYC, Intel Xeon).", "single points of a free atom or molecule in VASP, in several spin states (r²SCAN, r²SCAN+rVV10, PBEsol, RPBE) (1 atoms): 79 s on 16 vCPUs (AMD EPYC).", "r²SCAN relaxation in VASP, after an impact (65 atoms): 2,891 s on 32 vCPUs (Intel Xeon).", "single point in VASP (r²SCAN), 2 runs (64 to 65 atoms): 828 to 1,323 s each on 32 vCPUs (Intel Xeon).", "r²SCAN single point in VASP, with Bader's charges by critic2 (64 atoms): 726 s on 32 vCPUs (Intel Xeon)."]}